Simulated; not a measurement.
{"formula": "Tl3Ce3NpS8", "space_group": "R-3m", "property": "orbital make-up of the electronic states", "method": {"name": "r²SCAN+rVV10, with Löwdin's projections of the states", "program": "our DFT code", "known_error": "In our tests on 61 crystals, our DFT code and VASP agreed within 0.05 eV on a centre and 1 point on a share nine times in ten, but another choice of orbitals often changes a share by 10 to 60% of itself, and typically moves a centre by 0.1 eV, or by 0.3 for an early metal's d and 0.7 for a metal's p."}, "notes": ["Our DFT code projects the states on free atoms' orbitals, made orthogonal by Löwdin's method, and our own script averages over energy, so counts and shares are approximate.", "A shell's centre is the mean energy of the middle 80% of its filled states, over all its element's atoms, and its marks are the means around their 10% and 90% points. Its count includes its share of the bonds, so a formally empty shell has one too.", "Energies are from the valence-band top, and states are counted down to −12 eV, or −17 for Tl 6s, Tl 6p, Ce 5d, Np 6d and S 3p. A shell may have gaps between its marks, so its centre is a mean and needn't be a level. Weight in a distant band can pull a mark far out, and the centre too.", "In reality the 5f states of Np are much changed by spin–orbit coupling and by correlation, which are left out, so their figures are only a rough guide.", "The shares of the highest filled and the lowest empty state are means over any states that are degenerate with them. Those within 0.3 eV can differ, since a flatter band nearby can outweigh that state.", "The rest of the states lies in shells that aren't named, such as most elements' outer s, or in no orbital, as between the atoms. Most metals' empty p shells aren't projected on, so their neighbours' counts and shares take in part of that weight.", "The d shells of Ce and Np are wide enough to take in part of the neighbours' states, so their weight in the filled states can be too high.", "These states are calculated without spin–orbit coupling, which would split Ce 4f and Tl 6p.", "The remaining notes are on the crystal's structure and ground state.", "r²SCAN leaves the 4f electron of trivalent Ce at the Fermi level, which can make an insulator a metal. A partly filled 4f shell has several states in r²SCAN, and a calculation can end in one that is up to 0.1 eV per atom above the lowest.", "A partly filled 5f shell has several states in r²SCAN, and a calculation can end in one that is up to 0.1 eV per atom above the lowest, with another gap and another ranking of the magnetic orders.", "The ground state's moments on neptunium are the spins alone, without the orbital moments that spin–orbit coupling brings. The real moments on neptunium, and their order, may be quite different, or they may vanish.", "r²SCAN puts the filled 5f levels of neptunium too high and the empty ones too low, so the real gap may be much wider than r²SCAN's.", "r²SCAN+rVV10 can choose the wrong magnetic order, or give one to a crystal that really has none."], "structure": {"cell": {"a": 8.318, "c": 22.163}, "sites": [["Tl", "9d", 0.5, 0, 0.5], ["Ce", "9e", 0.5, 0, 0], ["Np", "3a", 0, 0, 0], ["S", "6c", 0, 0, 0.2648], ["S", "18h", 0.1588, 0.8412, 0.0661]], "relaxed_in": "r²SCAN+rVV10", "starting_structure": "a calculated one from the Alexandria database"}, "values": {"filled_shells": {"Tl 6s": {"electrons_per_atom": 1.9, "centre_eV": -5.15, "lower_mark_eV": -6.5, "upper_mark_eV": -2.0}, "Tl 6p": {"electrons_per_atom": 0.9, "centre_eV": null, "lower_mark_eV": null, "upper_mark_eV": -2.7}, "Ce 5d": {"electrons_per_atom": 1.7, "centre_eV": null, "lower_mark_eV": null, "upper_mark_eV": -2.4}, "Ce 4f": {"electrons_per_atom": 1.2, "centre_eV": -0.34, "lower_mark_eV": -2.5, "upper_mark_eV": 0.0}, "Np 6d": {"electrons_per_atom": 2.2, "centre_eV": null, "lower_mark_eV": null, "upper_mark_eV": -2.7}, "Np 5f": {"electrons_per_atom": 3.9, "centre_eV": -1.81, "lower_mark_eV": -3.0, "upper_mark_eV": -1.3}, "S 3p": {"electrons_per_atom": 4.6, "centre_eV": -3.14, "lower_mark_eV": -4.4, "upper_mark_eV": -2.2}}, "shares_within_0.3_eV_of_the_valence_band_top_percent": {"Ce 4f": 97, "Np 5f": 1, "Ce 5d": 1}, "shares_within_0.3_eV_of_the_conduction_band_bottom_percent": {"Np 5f": 75, "S 3p": 8, "Ce 4f": 7, "Ce 5d": 7, "Tl 6p": 1, "the rest": 2}, "shares_of_the_highest_filled_state_percent": {"Ce 4f": 100}, "shares_of_the_lowest_empty_state_percent": {"Np 5f": 78, "Ce 5d": 12, "S 3p": 5, "Tl 6p": 2, "Ce 4f": 1, "the rest": 2}, "other_spins_edge_below_the_valence_band_top_eV": 0.09, "other_spins_edge_above_the_conduction_band_bottom_eV": 0.62, "top_and_bottom_have_opposite_spins": true}, "ground_state": {"method": "r²SCAN+rVV10", "program": "our DFT code", "energy_above_hull_meV_per_atom": 43, "magnetic_order": "ferrimagnetic"}, "notes_on_the_results": {"notes": ["Part of Tl 6p lies far down, among the s bands, which pull its lower mark down to −12.8 eV, and can pull its centre too, which comes out at −4.95 eV, so neither is given as a value.", "Part of Ce 5d lies far down, among the s bands, which pull its lower mark down to −12.6 eV, and can pull its centre too, which comes out at −4.42 eV, so neither is given as a value.", "Part of Np 6d lies far down, among the s bands, which pull its lower mark down to −13.0 eV, and can pull its centre too, which comes out at −5.16 eV, so neither is given as a value.", "The remaining notes are on the crystal's structure and ground state.", "Against the structure on which the magnetic orders were first compared, the lowest one's relaxation shifts atoms by up to 0.09 Å."]}, "run_times": {"this_property": ["Our DFT code, r²SCAN+rVV10 single point with density of states (15 atoms, 5×5×5 k-mesh, 8×8×8 k-mesh for the density of states, spin-polarised): 8.1 min on 16 vCPUs (Intel Xeon)."]}}